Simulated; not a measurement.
{"formula": "BaGa2GeS6", "space_group": "C2/c", "property": "Bader charges", "method": {"name": "r²SCAN+rVV10, with Bader's analysis of the density", "program": "our DFT code", "known_error": "In our tests on over 100 crystals, our DFT code's and VASP's mean charges of an element differed by 0.01 e in the median, and by about 0.3 e at most, in perchlorates, where our DFT code's match a calculation with all the electrons."}, "notes": ["Sites are numbered by element in the order of the structure's list, and are given only where an element's atoms differ by 0.05 e or more.", "A Bader charge is not an oxidation state: in a salt it's usually smaller, and in an alloy it also counts how the atoms share the space.", "Our own script averages the atoms' charges, and gives any maximum of the density on a bond between two like atoms of a non-metal or metalloid to those atoms.", "The remaining notes are on the crystal's structure and ground state.", "The gap in r²SCAN+rVV10 is typically 20 to 30% too narrow, by our tests."], "structure": {"cell": {"a": 11.71, "b": 13.627, "c": 6.941, "beta": 112.88}, "sites": [["Ba", "4e", 0, 0.1583, 0.25], ["Ga", "8f", 0.2493, 0.0791, 0.8603], ["Ge", "4e", 0, 0.7017, 0.25], ["S", "8f", 0.0498, 0.3813, 0.0462], ["S", "8f", 0.1618, 0.2274, 0.7145], ["S", "8f", 0.1643, 0.0244, 0.0784]], "relaxed_in": "r²SCAN+rVV10", "starting_structure": "a calculated one from the Alexandria database"}, "values": {"mean_charges_e": {"Ba": 1.56, "Ga": 1.34, "Ge": 1.41, "S": -0.94}, "charges_of_unlike_sites_e": {"S1": -0.84, "S2": -0.94, "S3": -1.05}, "mean_basin_volumes_Å3": {"Ba": 28.0, "Ga": 12.8, "Ge": 13.4, "S": 31.3}}, "ground_state": {"method": "r²SCAN+rVV10", "program": "our DFT code", "energy_above_hull_meV_per_atom": 94, "magnetic_order": "none"}, "notes_on_the_results": {"notes": ["The remaining notes are on the crystal's structure and ground state.", "The crystal lies 94 meV per atom above another structure of this formula, one from the Materials Project in space group P1."]}, "run_times": {"this_property": ["Our DFT code, r²SCAN+rVV10 single point with Bader charges (20 atoms, 90 k-points): 22 s on 16 vCPUs (AMD EPYC)."]}}